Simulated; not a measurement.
{"material": "amorphous Ca₀.₆Ta₀.₄O₁.₆ on GaN", "family": "amorphous insulators on GaN and silicon carbide", "design": {"channel": "GaN", "host": "Ca", "guest": "Ta", "share": 0.4, "nitrogen": 0}, "what": "one periodic stack of amorphous Ca₀.₆Ta₀.₄O₁.₆ and GaN(0001), with two interfaces", "formula": "Ca24Ga120Ta16H18N120O73", "method": "Quenched from the melt with the learned potential PET-MAD, and partly relaxed in r²SCAN with the channel's inner planes held. The barriers use this stack's line-up, HSE06 edges for the channel, and dielectric-dependent PBE0 edges for the vibrating glass. The channel is two mirrored halves, whose backs are capped with hydrogen and face each other across a gap.", "check_against_measurements": {"summary": "Barriers for holes were compared with 18 photoemission values from three groups, mostly of simple oxides on GaN. A change of insulator within one group's values was 0.63 eV off, against 1.03 eV for predicting no change, but among the metal oxides alone it was hardly better than predicting no change. Barriers for electrons failed the same check (1.6 eV off, no better than no change), and oxynitrides, the interface's own dipole and the other properties are unchecked.", "properties": {"barrier for holes": {"bar": "missed, with an error in a change of 0.63 eV, where 0.5 was allowed and predicting no change gives 1.03", "least_change_taken_as_resolved": "0.65 eV"}}, "failed": {"barrier for electrons": "an error in a change of 1.63 eV, against a bar of 0.50 and 1.60 for predicting no change"}}, "known_limit": "Against 12 measured cases on GaN and SiC, ten of this method's conduction edges were within about 0.8 eV, as often high as low. MgO's was about 3 eV too low, and that of an oxide of Al and Ti 1.5 eV too high. So a change in the barrier for electrons between insulators was no better than predicting none.", "caveats": ["By our own rule, a cell is partly crystallised if its cations' strongest Bragg peak is over half a perfect crystal's. Glassy ones have 0.15 to 0.4 of it, and some lie between.", "The hybrid's gaps of these glasses can miss those of real films by about 2 eV either way. Silica's is 9.9 eV against a measured 8.9 (Afanas'ev and Stesmans, 2000), and MgO's barriers on GaN are 2.3 eV for holes and 0.1 for electrons, against a measured 1.2 and 2.8 (Supardan and colleagues, 2019)."], "quench_ps": 13.8, "partly_crystallised": false, "strongest_bragg_peak_of_the_cations": 0.342, "barriers_ev": {"electrons": 1.851, "holes": 1.434}, "r2scan_gap_at_one_k_point_ev": 2.363, "largest_force_left_ev_angstrom": 0.165, "structure_from_learned_potential": {"lattice_angstrom": [[9.567, 5.524, 0.0], [-9.567, 5.524, 0.0], [0.0, 0.0, 48.855]], "sites_fractional": [["Ga", 0.9939, 0.4944, 0.5732], ["Ga", 0.1659, 0.8278, 0.575], ["Ga", 0.0059, 0.0033, 0.577], ["Ga", 0.1652, 0.335, 0.5713], ["Ga", 0.3292, 0.6663, 0.5747], ["Ga", 0.3312, 0.165, 0.5754], ["Ga", 0.4972, 0.4981, 0.5731], ["Ga", 0.6632, 0.8329, 0.5741], ["Ga", 0.497, 0.0006, 0.5739], ["Ga", 0.6625, 0.3309, 0.5732], ["Ga", 0.8338, 0.6667, 0.5732], ["Ga", 0.8285, 0.1606, 0.5752], ["N", 0.1616, 0.6609, 0.5605], ["N", 0.3292, 0.9985, 0.5619], ["N", 0.1668, 0.1666, 0.5612], ["N", 0.3333, 0.5024, 0.5608], ["N", 0.496, 0.8326, 0.5612], ["N", 0.4944, 0.3297, 0.5607], ["N", 0.6656, 0.6668, 0.5611], ["N", 0.836, 0.9971, 0.5621], ["N", 0.665, 0.1657, 0.5609], ["N", 0.8304, 0.4986, 0.5607], ["N", 0.0013, 0.8347, 0.5624], ["N", 0.994, 0.3282, 0.561], ["Ga", 0.1663, 0.6661, 0.521], ["Ga", 0.3327, 0.9999, 0.5215], ["Ga", 0.1666, 0.1655, 0.5213], ["Ga", 0.3339, 0.5011, 0.5208], ["Ga", 0.4994, 0.8331, 0.5213], ["Ga", 0.4988, 0.3323, 0.521], ["Ga", 0.6667, 0.6671, 0.5211], ["Ga", 0.8345, 0.9998, 0.5219], ["Ga", 0.6667, 0.1665, 0.5211], ["Ga", 0.8331, 0.4999, 0.5208], ["Ga", 0.0007, 0.8343, 0.5218], ["Ga", 0.9984, 0.3323, 0.5209], ["N", 0.0, 0.5, 0.508], ["N", 0.1667, 0.8333, 0.508], ["N", 0.0, 0.0, 0.508], ["N", 0.1667, 0.3333, 0.508], ["N", 0.3333, 0.6667, 0.508], ["N", 0.3333, 0.1667, 0.508], ["N", 0.5, 0.5, 0.508], ["N", 0.6667, 0.8333, 0.508], ["N", 0.5, 0.0, 0.508], ["N", 0.6667, 0.3333, 0.508], ["N", 0.8333, 0.6667, 0.508], ["N", 0.8333, 0.1667, 0.508], ["Ga", 0.0, 0.5, 0.468], ["Ga", 0.1667, 0.8333, 0.468], ["Ga", 0.0, 0.0, 0.468], ["Ga", 0.1667, 0.3333, 0.468], ["Ga", 0.3333, 0.6667, 0.468], ["Ga", 0.3333, 0.1667, 0.468], ["Ga", 0.5, 0.5, 0.468], ["Ga", 0.6667, 0.8333, 0.468], ["Ga", 0.5, 0.0, 0.468], ["Ga", 0.6667, 0.3333, 0.468], ["Ga", 0.8333, 0.6667, 0.468], ["Ga", 0.8333, 0.1667, 0.468], ["N", 0.1667, 0.6667, 0.4549], ["N", 0.3333, 1.0, 0.4549], ["N", 0.1667, 0.1667, 0.4549], ["N", 0.3333, 0.5, 0.4549], ["N", 0.5, 0.8333, 0.4549], ["N", 0.5, 0.3333, 0.4549], ["N", 0.6667, 0.6667, 0.4549], ["N", 0.8333, 1.0, 0.4549], ["N", 0.6667, 0.1667, 0.4549], ["N", 0.8333, 0.5, 0.4549], ["N", 0.0, 0.8333, 0.4549], ["N", 1.0, 0.3333, 0.4549], ["Ga", 0.1667, 0.6667, 0.4148], ["Ga", 0.3333, 1.0, 0.4148], ["Ga", 0.1667, 0.1667, 0.4148], ["Ga", 0.3333, 0.5, 0.4148], ["Ga", 0.5, 0.8333, 0.4148], ["Ga", 0.5, 0.3333, 0.4148], ["Ga", 0.6667, 0.6667, 0.4148], ["Ga", 0.8333, 1.0, 0.4148], ["Ga", 0.6667, 0.1667, 0.4148], ["Ga", 0.8333, 0.5, 0.4148], ["Ga", 0.0, 0.8333, 0.4148], ["Ga", 1.0, 0.3333, 0.4148], ["N", 0.0, 0.5, 0.4017], ["N", 0.1667, 0.8333, 0.4017], ["N", 0.0, 0.0, 0.4017], ["N", 0.1667, 0.3333, 0.4017], ["N", 0.3333, 0.6667, 0.4017], ["N", 0.3333, 0.1667, 0.4017], ["N", 0.5, 0.5, 0.4017], ["N", 0.6667, 0.8333, 0.4017], ["N", 0.5, 0.0, 0.4017], ["N", 0.6667, 0.3333, 0.4017], ["N", 0.8333, 0.6667, 0.4017], ["N", 0.8333, 0.1667, 0.4017], ["Ga", 0.0, 0.5, 0.3617], ["Ga", 0.1667, 0.8333, 0.3617], ["Ga", 0.0, 0.0, 0.3617], ["Ga", 0.1667, 0.3333, 0.3617], ["Ga", 0.3333, 0.6667, 0.3617], ["Ga", 0.3333, 0.1667, 0.3617], ["Ga", 0.5, 0.5, 0.3617], ["Ga", 0.6667, 0.8333, 0.3617], ["Ga", 0.5, 0.0, 0.3617], ["Ga", 0.6667, 0.3333, 0.3617], ["Ga", 0.8333, 0.6667, 0.3617], ["Ga", 0.8333, 0.1667, 0.3617], ["N", 0.1667, 0.6667, 0.3486], ["N", 0.3333, 1.0, 0.3486], ["N", 0.1667, 0.1667, 0.3486], ["N", 0.3333, 0.5, 0.3486], ["N", 0.5, 0.8333, 0.3486], ["N", 0.5, 0.3333, 0.3486], ["N", 0.6667, 0.6667, 0.3486], ["N", 0.8333, 1.0, 0.3486], ["N", 0.6667, 0.1667, 0.3486], ["N", 0.8333, 0.5, 0.3486], ["N", 0.0, 0.8333, 0.3486], ["N", 1.0, 0.3333, 0.3486], ["H", 0.3333, 1.0, 0.3277], ["H", 0.1667, 0.1667, 0.3277], ["H", 0.3333, 0.5, 0.3277], ["H", 0.5, 0.8333, 0.3277], ["H", 0.6667, 0.6667, 0.3277], ["H", 0.6667, 0.1667, 0.3277], ["H", 0.8333, 0.5, 0.3277], ["H", 0.0, 0.8333, 0.3277], ["H", 1.0, 0.3333, 0.3277], ["Ga", 0.0006, 0.5023, 0.9993], ["Ga", 0.1662, 0.8325, 0.9984], ["Ga", 0.996, 1.0, 0.9988], ["Ga", 0.167, 0.3364, 0.999], ["Ga", 0.3305, 0.6684, 0.9998], ["Ga", 0.3293, 0.1629, 0.0012], ["Ga", 0.4961, 0.4971, 0.9997], ["Ga", 0.6654, 0.8363, 0.0016], ["Ga", 0.4965, 0.9972, 0.9989], ["Ga", 0.6673, 0.3336, 0.9985], ["Ga", 0.8281, 0.6625, 0.9989], ["Ga", 0.8386, 0.1714, 0.0024], ["N", 0.1657, 0.6686, 0.0133], ["N", 0.3307, 0.9986, 0.0132], ["N", 0.163, 0.1661, 0.0125], ["N", 0.3333, 0.5023, 0.0128], ["N", 0.4985, 0.8337, 0.0135], ["N", 0.4984, 0.3312, 0.0125], ["N", 0.6629, 0.666, 0.0123], ["N", 0.8327, 0.0003, 0.0141], ["N", 0.6655, 0.166, 0.0121], ["N", 0.8305, 0.4988, 0.0131], ["N", 0.9966, 0.8319, 0.0113], ["N", 0.0047, 0.3383, 0.0138], ["Ga", 0.1665, 0.667, 0.0529], ["Ga", 0.3328, 0.9992, 0.053], ["Ga", 0.1657, 0.1667, 0.0528], ["Ga", 0.3333, 0.5005, 0.0528], ["Ga", 0.4994, 0.8334, 0.0532], ["Ga", 0.5004, 0.3332, 0.0528], ["Ga", 0.6665, 0.6663, 0.0528], ["Ga", 0.8338, 1.0, 0.0536], ["Ga", 0.6659, 0.1666, 0.0526], ["Ga", 0.8331, 0.4997, 0.0527], ["Ga", 0.9998, 0.833, 0.0521], ["Ga", 0.0017, 0.335, 0.0533], ["N", 0.0, 0.5, 0.0663], ["N", 0.1667, 0.8333, 0.0663], ["N", 0.0, 0.0, 0.0663], ["N", 0.1667, 0.3333, 0.0663], ["N", 0.3333, 0.6667, 0.0663], ["N", 0.3333, 0.1667, 0.0663], ["N", 0.5, 0.5, 0.0663], ["N", 0.6667, 0.8333, 0.0663], ["N", 0.5, 0.0, 0.0663], ["N", 0.6667, 0.3333, 0.0663], ["N", 0.8333, 0.6667, 0.0663], ["N", 0.8333, 0.1667, 0.0663], ["Ga", 0.0, 0.5, 0.1063], ["Ga", 0.1667, 0.8333, 0.1063], ["Ga", 0.0, 0.0, 0.1063], ["Ga", 0.1667, 0.3333, 0.1063], ["Ga", 0.3333, 0.6667, 0.1063], ["Ga", 0.3333, 0.1667, 0.1063], ["Ga", 0.5, 0.5, 0.1063], ["Ga", 0.6667, 0.8333, 0.1063], ["Ga", 0.5, 0.0, 0.1063], ["Ga", 0.6667, 0.3333, 0.1063], ["Ga", 0.8333, 0.6667, 0.1063], ["Ga", 0.8333, 0.1667, 0.1063], ["N", 0.1667, 0.6667, 0.1194], ["N", 0.3333, 1.0, 0.1194], ["N", 0.1667, 0.1667, 0.1194], ["N", 0.3333, 0.5, 0.1194], ["N", 0.5, 0.8333, 0.1194], ["N", 0.5, 0.3333, 0.1194], ["N", 0.6667, 0.6667, 0.1194], ["N", 0.8333, 1.0, 0.1194], ["N", 0.6667, 0.1667, 0.1194], ["N", 0.8333, 0.5, 0.1194], ["N", 0.0, 0.8333, 0.1194], ["N", 1.0, 0.3333, 0.1194], ["Ga", 0.1667, 0.6667, 0.1595], ["Ga", 0.3333, 1.0, 0.1595], ["Ga", 0.1667, 0.1667, 0.1595], ["Ga", 0.3333, 0.5, 0.1595], ["Ga", 0.5, 0.8333, 0.1595], ["Ga", 0.5, 0.3333, 0.1595], ["Ga", 0.6667, 0.6667, 0.1595], ["Ga", 0.8333, 1.0, 0.1595], ["Ga", 0.6667, 0.1667, 0.1595], ["Ga", 0.8333, 0.5, 0.1595], ["Ga", 0.0, 0.8333, 0.1595], ["Ga", 1.0, 0.3333, 0.1595], ["N", 0.0, 0.5, 0.1726], ["N", 0.1667, 0.8333, 0.1726], ["N", 0.0, 0.0, 0.1726], ["N", 0.1667, 0.3333, 0.1726], ["N", 0.3333, 0.6667, 0.1726], ["N", 0.3333, 0.1667, 0.1726], ["N", 0.5, 0.5, 0.1726], ["N", 0.6667, 0.8333, 0.1726], ["N", 0.5, 0.0, 0.1726], ["N", 0.6667, 0.3333, 0.1726], ["N", 0.8333, 0.6667, 0.1726], ["N", 0.8333, 0.1667, 0.1726], ["Ga", 0.0, 0.5, 0.2126], ["Ga", 0.1667, 0.8333, 0.2126], ["Ga", 0.0, 0.0, 0.2126], ["Ga", 0.1667, 0.3333, 0.2126], ["Ga", 0.3333, 0.6667, 0.2126], ["Ga", 0.3333, 0.1667, 0.2126], ["Ga", 0.5, 0.5, 0.2126], ["Ga", 0.6667, 0.8333, 0.2126], ["Ga", 0.5, 0.0, 0.2126], ["Ga", 0.6667, 0.3333, 0.2126], ["Ga", 0.8333, 0.6667, 0.2126], ["Ga", 0.8333, 0.1667, 0.2126], ["N", 0.1667, 0.6667, 0.2257], ["N", 0.3333, 1.0, 0.2257], ["N", 0.1667, 0.1667, 0.2257], ["N", 0.3333, 0.5, 0.2257], ["N", 0.5, 0.8333, 0.2257], ["N", 0.5, 0.3333, 0.2257], ["N", 0.6667, 0.6667, 0.2257], ["N", 0.8333, 1.0, 0.2257], ["N", 0.6667, 0.1667, 0.2257], ["N", 0.8333, 0.5, 0.2257], ["N", 0.0, 0.8333, 0.2257], ["N", 1.0, 0.3333, 0.2257], ["H", 0.3333, 1.0, 0.2466], ["H", 0.1667, 0.1667, 0.2466], ["H", 0.3333, 0.5, 0.2466], ["H", 0.5, 0.8333, 0.2466], ["H", 0.6667, 0.6667, 0.2466], ["H", 0.6667, 0.1667, 0.2466], ["H", 0.8333, 0.5, 0.2466], ["H", 0.0, 0.8333, 0.2466], ["H", 1.0, 0.3333, 0.2466], ["O", 0.4807, 0.3493, 0.7327], ["Ta", 0.5724, 0.1098, 0.8222], ["O", 0.1653, 0.7947, 0.6118], ["O", 0.367, 0.6649, 0.8185], ["O", 0.852, 0.9644, 0.9093], ["O", 0.7151, 0.2828, 0.8308], ["Ta", 0.6629, 0.4937, 0.9359], ["O", 0.6392, 0.619, 0.9134], ["O", 0.6476, 0.3483, 0.6101], ["O", 0.2916, 0.0569, 0.746], ["O", 0.8145, 0.651, 0.8353], ["O", 0.4286, 0.1249, 0.805], ["Ca", 0.0028, 0.017, 0.8729], ["O", 0.5065, 0.5006, 0.6111], ["O", 0.1618, 0.5046, 0.6571], ["Ca", 0.5892, 0.8274, 0.8228], ["Ta", 0.3976, 0.6445, 0.7333], ["O", 0.6586, 0.1335, 0.6583], ["Ca", 0.528, 0.1465, 0.9317], ["Ca", 0.9006, 0.6565, 0.6943], ["O", 0.9573, 0.895, 0.6762], ["O", 0.7102, 0.6058, 0.7219], ["O", 0.1007, 0.1169, 0.7118], ["Ca", 0.6564, 0.9496, 0.886], ["O", 0.4722, 0.8205, 0.9137], ["Ca", 0.4333, 0.6202, 0.6447], ["O", 0.9842, 0.4791, 0.6121], ["Ta", 0.6646, 0.5124, 0.6298], ["Ca", 0.5326, 0.4589, 0.6897], ["O", 0.7557, 0.8477, 0.7933], ["O", 0.5385, 0.9786, 0.8501], ["O", 0.6544, 0.1731, 0.7249], ["O", 0.6763, 0.4339, 0.7753], ["Ca", 0.0672, 0.6513, 0.7529], ["O", 0.3177, 0.1634, 0.6147], ["Ca", 0.1288, 0.9775, 0.9321], ["O", 0.666, 0.3345, 0.9602], ["O", 0.34, 0.6892, 0.9624], ["Ta", 0.6011, 0.5072, 0.7512], ["O", 0.1959, 0.8069, 0.8329], ["O", 0.9699, 0.7736, 0.7879], ["O", 0.6253, 0.0348, 0.7938], ["Ca", 0.1796, 0.3815, 0.6925], ["O", 0.6551, 0.4055, 0.6612], ["Ca", 0.9952, 0.659, 0.9364], ["O", 0.0395, 0.0196, 0.6155], ["Ta", 0.8481, 0.2928, 0.7252], ["O", 0.9019, 0.4822, 0.7232], ["Ta", 0.2212, 0.6918, 0.8086], ["Ta", 0.1992, 0.2263, 0.6329], ["Ca", 0.8339, 0.4899, 0.8107], ["O", 0.9721, 0.9985, 0.9609], ["O", 0.7929, 0.9755, 0.7168], ["O", 0.5007, 0.0138, 0.6118], ["Ta", 0.132, 0.619, 0.6325], ["O", 0.7991, 0.4896, 0.9135], ["O", 0.775, 0.8668, 0.8528], ["Ca", 0.1385, 0.9081, 0.6463], ["O", 0.8972, 0.2385, 0.7559], ["O", 0.025, 0.8465, 0.893], ["Ca", 0.5975, 0.9786, 0.6969], ["O", 0.6524, 0.6381, 0.6558], ["O", 0.292, 0.041, 0.6813], ["O", 0.2077, 0.5617, 0.7347], ["O", 0.4098, 0.5695, 0.6997], ["O", 0.4906, 0.835, 0.7323], ["Ca", 0.7513, 0.998, 0.7621], ["Ca", 0.5095, 0.677, 0.9394], ["O", 0.3369, 0.3489, 0.6578], ["Ta", 0.317, 0.2958, 0.9407], ["O", 0.6755, 0.8617, 0.9628], ["O", 0.7965, 0.634, 0.9613], ["O", 0.2644, 0.8016, 0.7777], ["O", 0.4909, 0.4805, 0.961], ["O", 0.7864, 0.9952, 0.6609], ["Ca", 0.8581, 0.3328, 0.9374], ["O", 0.8021, 0.1335, 0.612], ["Ca", 0.7997, 0.6979, 0.88], ["O", 0.4884, 0.3327, 0.9207], ["Ca", 0.826, 0.8463, 0.6358], ["O", 0.1685, 0.3355, 0.6094], ["O", 0.8249, 0.659, 0.6119], ["Ca", 0.9036, 0.2799, 0.6465], ["O", 0.3031, 0.6521, 0.6121], ["Ta", 0.9236, 0.0391, 0.6891], ["O", 0.3312, 0.9748, 0.9145], ["O", 0.0491, 0.5435, 0.7968], ["Ca", 0.5, 0.185, 0.6436], ["Ca", 0.2007, 0.9604, 0.7965], ["O", 0.7267, 0.1053, 0.9217], ["O", 0.17, 0.8321, 0.9606], ["Ca", 0.5135, 0.1814, 0.7596], ["Ta", 0.3308, 0.8224, 0.9361], ["O", 0.8781, 0.1817, 0.9654], ["O", 0.3114, 0.1541, 0.9621], ["O", 0.0781, 0.8157, 0.7197], ["O", 0.0587, 0.1848, 0.6597], ["Ta", 0.1903, 0.006, 0.7143], ["O", 0.0455, 0.9813, 0.8275], ["O", 0.9954, 0.5026, 0.9628], ["O", 0.1949, 0.1952, 0.9129], ["O", 0.1829, 0.693, 0.9134], ["Ta", 0.8814, 0.8204, 0.8155], ["Ta", 0.6265, 0.9841, 0.634], ["O", 0.9318, 0.2482, 0.6951], ["O", 0.0521, 0.6841, 0.6589], ["O", 0.499, 0.8451, 0.6578], ["O", 0.6476, 0.8395, 0.6118], ["Ta", 0.8168, 0.0156, 0.9436], ["Ca", 0.2122, 0.836, 0.8784], ["O", 0.2067, 0.3471, 0.9618], ["O", 0.4857, 0.5872, 0.7606], ["O", 0.4688, 0.9802, 0.962]]}, "structure_after_r2scan": {"lattice_angstrom": [[9.567, 5.524, 0.0], [-9.567, 5.524, 0.0], [0.0, 0.0, 48.855]], "sites_fractional": [["Ga", 0.9998, 0.4996, 0.5742], ["Ga", 0.1681, 0.832, 0.5741], ["Ga", 0.0045, 0.9994, 0.5762], ["Ga", 0.1673, 0.3368, 0.5733], ["Ga", 0.3352, 0.6717, 0.575], ["Ga", 0.3331, 0.1695, 0.5762], ["Ga", 0.4983, 0.5, 0.5741], ["Ga", 0.6688, 0.8381, 0.5752], ["Ga", 0.5026, 0.0044, 0.5754], ["Ga", 0.6661, 0.3343, 0.5741], ["Ga", 0.8366, 0.6676, 0.5739], ["Ga", 0.8346, 0.1652, 0.5738], ["N", 0.1667, 0.6645, 0.5607], ["N", 0.3353, 0.0046, 0.5627], ["N", 0.1691, 0.1698, 0.562], ["N", 0.3352, 0.5044, 0.5615], ["N", 0.5016, 0.8377, 0.5618], ["N", 0.4973, 0.3331, 0.5614], ["N", 0.6667, 0.668, 0.5623], ["N", 0.8377, 0.9995, 0.5613], ["N", 0.6682, 0.1693, 0.5612], ["N", 0.8344, 0.5001, 0.5613], ["N", 0.0019, 0.8319, 0.561], ["N", 0.0002, 0.3342, 0.5613], ["Ga", 0.1667, 0.6662, 0.5212], ["Ga", 0.334, 0.0011, 0.5219], ["Ga", 0.167, 0.1664, 0.5217], ["Ga", 0.3338, 0.5011, 0.5213], ["Ga", 0.5003, 0.8341, 0.5217], ["Ga", 0.4991, 0.3328, 0.5214], ["Ga", 0.6668, 0.6674, 0.5217], ["Ga", 0.8343, 0.9996, 0.5216], ["Ga", 0.6667, 0.1669, 0.5214], ["Ga", 0.8337, 0.5001, 0.5213], ["Ga", 0.0002, 0.8333, 0.5214], ["Ga", 0.9998, 0.3335, 0.5212], ["N", 0.0, 0.5, 0.508], ["N", 0.1667, 0.8333, 0.508], ["N", 0.0, 0.0, 0.508], ["N", 0.1667, 0.3333, 0.508], ["N", 0.3333, 0.6667, 0.508], ["N", 0.3333, 0.1667, 0.508], ["N", 0.5, 0.5, 0.508], ["N", 0.6667, 0.8333, 0.508], ["N", 0.5, 0.0, 0.508], ["N", 0.6667, 0.3333, 0.508], ["N", 0.8333, 0.6667, 0.508], ["N", 0.8333, 0.1667, 0.508], ["Ga", 0.0, 0.5, 0.468], ["Ga", 0.1667, 0.8333, 0.468], ["Ga", 0.0, 0.0, 0.468], ["Ga", 0.1667, 0.3333, 0.468], ["Ga", 0.3333, 0.6667, 0.468], ["Ga", 0.3333, 0.1667, 0.468], ["Ga", 0.5, 0.5, 0.468], ["Ga", 0.6667, 0.8333, 0.468], ["Ga", 0.5, 0.0, 0.468], ["Ga", 0.6667, 0.3333, 0.468], ["Ga", 0.8333, 0.6667, 0.468], ["Ga", 0.8333, 0.1667, 0.468], ["N", 0.1667, 0.6667, 0.4549], ["N", 0.3333, 1.0, 0.4549], ["N", 0.1667, 0.1667, 0.4549], ["N", 0.3333, 0.5, 0.4549], ["N", 0.5, 0.8333, 0.4549], ["N", 0.5, 0.3333, 0.4549], ["N", 0.6667, 0.6667, 0.4549], ["N", 0.8333, 1.0, 0.4549], ["N", 0.6667, 0.1667, 0.4549], ["N", 0.8333, 0.5, 0.4549], ["N", 0.0, 0.8333, 0.4549], ["N", 1.0, 0.3333, 0.4549], ["Ga", 0.1667, 0.6667, 0.4148], ["Ga", 0.3333, 1.0, 0.4148], ["Ga", 0.1667, 0.1667, 0.4148], ["Ga", 0.3333, 0.5, 0.4148], ["Ga", 0.5, 0.8333, 0.4148], ["Ga", 0.5, 0.3333, 0.4148], ["Ga", 0.6667, 0.6667, 0.4148], ["Ga", 0.8333, 1.0, 0.4148], ["Ga", 0.6667, 0.1667, 0.4148], ["Ga", 0.8333, 0.5, 0.4148], ["Ga", 0.0, 0.8333, 0.4148], ["Ga", 1.0, 0.3333, 0.4148], ["N", 0.0, 0.5, 0.4017], ["N", 0.1667, 0.8333, 0.4017], ["N", 0.0, 0.0, 0.4017], ["N", 0.1667, 0.3333, 0.4017], ["N", 0.3333, 0.6667, 0.4017], ["N", 0.3333, 0.1667, 0.4017], ["N", 0.5, 0.5, 0.4017], ["N", 0.6667, 0.8333, 0.4017], ["N", 0.5, 0.0, 0.4017], ["N", 0.6667, 0.3333, 0.4017], ["N", 0.8333, 0.6667, 0.4017], ["N", 0.8333, 0.1667, 0.4017], ["Ga", 0.0, 0.5, 0.3617], ["Ga", 0.1667, 0.8333, 0.3617], ["Ga", 0.0, 0.0, 0.3617], ["Ga", 0.1667, 0.3333, 0.3617], ["Ga", 0.3333, 0.6667, 0.3617], ["Ga", 0.3333, 0.1667, 0.3617], ["Ga", 0.5, 0.5, 0.3617], ["Ga", 0.6667, 0.8333, 0.3617], ["Ga", 0.5, 0.0, 0.3617], ["Ga", 0.6667, 0.3333, 0.3617], ["Ga", 0.8333, 0.6667, 0.3617], ["Ga", 0.8333, 0.1667, 0.3617], ["N", 0.1667, 0.6667, 0.3486], ["N", 0.3333, 1.0, 0.3486], ["N", 0.1667, 0.1667, 0.3486], ["N", 0.3333, 0.5, 0.3486], ["N", 0.5, 0.8333, 0.3486], ["N", 0.5, 0.3333, 0.3486], ["N", 0.6667, 0.6667, 0.3486], ["N", 0.8333, 1.0, 0.3486], ["N", 0.6667, 0.1667, 0.3486], ["N", 0.8333, 0.5, 0.3486], ["N", 0.0, 0.8333, 0.3486], ["N", 1.0, 0.3333, 0.3486], ["H", 0.3333, 1.0, 0.3277], ["H", 0.1667, 0.1667, 0.3277], ["H", 0.3333, 0.5, 0.3277], ["H", 0.5, 0.8333, 0.3277], ["H", 0.6667, 0.6667, 0.3277], ["H", 0.6667, 0.1667, 0.3277], ["H", 0.8333, 0.5, 0.3277], ["H", 0.0, 0.8333, 0.3277], ["H", 1.0, 0.3333, 0.3277], ["Ga", 0.0002, 0.5002, 0.9994], ["Ga", 0.1667, 0.8305, 0.9987], ["Ga", 0.9955, 0.9983, 0.9986], ["Ga", 0.1675, 0.3348, 0.999], ["Ga", 0.3312, 0.6665, 0.9997], ["Ga", 0.3296, 0.1618, 0.0014], ["Ga", 0.4965, 0.496, 0.9996], ["Ga", 0.6657, 0.8356, 0.0012], ["Ga", 0.496, 0.9954, 0.9989], ["Ga", 0.6676, 0.3324, 0.9984], ["Ga", 0.8279, 0.6606, 0.9991], ["Ga", 0.8387, 0.1696, 0.002], ["N", 0.1664, 0.6667, 0.0133], ["N", 0.3309, 0.9975, 0.0132], ["N", 0.1628, 0.1643, 0.0124], ["N", 0.3337, 0.5006, 0.0128], ["N", 0.4991, 0.8326, 0.0134], ["N", 0.4988, 0.3304, 0.0124], ["N", 0.6632, 0.6655, 0.0121], ["N", 0.8328, 0.999, 0.0138], ["N", 0.6658, 0.1645, 0.0118], ["N", 0.8305, 0.4975, 0.0132], ["N", 0.9969, 0.8306, 0.0112], ["N", 0.0047, 0.336, 0.0136], ["Ga", 0.1666, 0.6667, 0.0528], ["Ga", 0.3328, 0.9991, 0.053], ["Ga", 0.1656, 0.1665, 0.0527], ["Ga", 0.3333, 0.5003, 0.0528], ["Ga", 0.4995, 0.8333, 0.0531], ["Ga", 0.5005, 0.3332, 0.0528], ["Ga", 0.6663, 0.6663, 0.0527], ["Ga", 0.8337, 0.9998, 0.0535], ["Ga", 0.6659, 0.1664, 0.0525], ["Ga", 0.8331, 0.4996, 0.0528], ["Ga", 0.9998, 0.8329, 0.0521], ["Ga", 0.0016, 0.3347, 0.0532], ["N", 0.0, 0.5, 0.0663], ["N", 0.1667, 0.8333, 0.0663], ["N", 0.0, 0.0, 0.0663], ["N", 0.1667, 0.3333, 0.0663], ["N", 0.3333, 0.6667, 0.0663], ["N", 0.3333, 0.1667, 0.0663], ["N", 0.5, 0.5, 0.0663], ["N", 0.6667, 0.8333, 0.0663], ["N", 0.5, 0.0, 0.0663], ["N", 0.6667, 0.3333, 0.0663], ["N", 0.8333, 0.6667, 0.0663], ["N", 0.8333, 0.1667, 0.0663], ["Ga", 0.0, 0.5, 0.1063], ["Ga", 0.1667, 0.8333, 0.1063], ["Ga", 0.0, 0.0, 0.1063], ["Ga", 0.1667, 0.3333, 0.1063], ["Ga", 0.3333, 0.6667, 0.1063], ["Ga", 0.3333, 0.1667, 0.1063], ["Ga", 0.5, 0.5, 0.1063], ["Ga", 0.6667, 0.8333, 0.1063], ["Ga", 0.5, 0.0, 0.1063], ["Ga", 0.6667, 0.3333, 0.1063], ["Ga", 0.8333, 0.6667, 0.1063], ["Ga", 0.8333, 0.1667, 0.1063], ["N", 0.1667, 0.6667, 0.1194], ["N", 0.3333, 1.0, 0.1194], ["N", 0.1667, 0.1667, 0.1194], ["N", 0.3333, 0.5, 0.1194], ["N", 0.5, 0.8333, 0.1194], ["N", 0.5, 0.3333, 0.1194], ["N", 0.6667, 0.6667, 0.1194], ["N", 0.8333, 1.0, 0.1194], ["N", 0.6667, 0.1667, 0.1194], ["N", 0.8333, 0.5, 0.1194], ["N", 0.0, 0.8333, 0.1194], ["N", 1.0, 0.3333, 0.1194], ["Ga", 0.1667, 0.6667, 0.1595], ["Ga", 0.3333, 1.0, 0.1595], ["Ga", 0.1667, 0.1667, 0.1595], ["Ga", 0.3333, 0.5, 0.1595], ["Ga", 0.5, 0.8333, 0.1595], ["Ga", 0.5, 0.3333, 0.1595], ["Ga", 0.6667, 0.6667, 0.1595], ["Ga", 0.8333, 1.0, 0.1595], ["Ga", 0.6667, 0.1667, 0.1595], ["Ga", 0.8333, 0.5, 0.1595], ["Ga", 0.0, 0.8333, 0.1595], ["Ga", 1.0, 0.3333, 0.1595], ["N", 0.0, 0.5, 0.1726], ["N", 0.1667, 0.8333, 0.1726], ["N", 0.0, 0.0, 0.1726], ["N", 0.1667, 0.3333, 0.1726], ["N", 0.3333, 0.6667, 0.1726], ["N", 0.3333, 0.1667, 0.1726], ["N", 0.5, 0.5, 0.1726], ["N", 0.6667, 0.8333, 0.1726], ["N", 0.5, 0.0, 0.1726], ["N", 0.6667, 0.3333, 0.1726], ["N", 0.8333, 0.6667, 0.1726], ["N", 0.8333, 0.1667, 0.1726], ["Ga", 0.0, 0.5, 0.2126], ["Ga", 0.1667, 0.8333, 0.2126], ["Ga", 0.0, 0.0, 0.2126], ["Ga", 0.1667, 0.3333, 0.2126], ["Ga", 0.3333, 0.6667, 0.2126], ["Ga", 0.3333, 0.1667, 0.2126], ["Ga", 0.5, 0.5, 0.2126], ["Ga", 0.6667, 0.8333, 0.2126], ["Ga", 0.5, 0.0, 0.2126], ["Ga", 0.6667, 0.3333, 0.2126], ["Ga", 0.8333, 0.6667, 0.2126], ["Ga", 0.8333, 0.1667, 0.2126], ["N", 0.1667, 0.6667, 0.2257], ["N", 0.3333, 1.0, 0.2257], ["N", 0.1667, 0.1667, 0.2257], ["N", 0.3333, 0.5, 0.2257], ["N", 0.5, 0.8333, 0.2257], ["N", 0.5, 0.3333, 0.2257], ["N", 0.6667, 0.6667, 0.2257], ["N", 0.8333, 1.0, 0.2257], ["N", 0.6667, 0.1667, 0.2257], ["N", 0.8333, 0.5, 0.2257], ["N", 0.0, 0.8333, 0.2257], ["N", 1.0, 0.3333, 0.2257], ["H", 0.3333, 1.0, 0.2466], ["H", 0.1667, 0.1667, 0.2466], ["H", 0.3333, 0.5, 0.2466], ["H", 0.5, 0.8333, 0.2466], ["H", 0.6667, 0.6667, 0.2466], ["H", 0.6667, 0.1667, 0.2466], ["H", 0.8333, 0.5, 0.2466], ["H", 0.0, 0.8333, 0.2466], ["H", 1.0, 0.3333, 0.2466], ["O", 0.5699, 0.4616, 0.7423], ["Ta", 0.6768, 0.1041, 0.813], ["O", 0.185, 0.8129, 0.6106], ["O", 0.451, 0.6444, 0.8242], ["O", 0.8495, 0.9691, 0.9069], ["O", 0.8157, 0.2733, 0.8242], ["Ta", 0.6634, 0.4904, 0.9358], ["O", 0.6484, 0.6182, 0.9126], ["O", 0.6505, 0.3568, 0.6109], ["O", 0.3883, 0.1356, 0.7383], ["O", 0.9205, 0.6394, 0.8391], ["O", 0.5333, 0.1269, 0.7975], ["Ca", 0.0136, 0.9992, 0.8735], ["O", 0.4879, 0.4865, 0.6134], ["O", 0.1957, 0.5367, 0.6579], ["Ca", 0.667, 0.8067, 0.8126], ["Ta", 0.463, 0.7061, 0.738], ["O", 0.7049, 0.1673, 0.6584], ["Ca", 0.5226, 0.1411, 0.9322], ["Ca", 0.9872, 0.7072, 0.6981], ["O", 0.9945, 0.9147, 0.6774], ["O", 0.8105, 0.6833, 0.7258], ["O", 0.1362, 0.1276, 0.7152], ["Ca", 0.6483, 0.9487, 0.8863], ["O", 0.4714, 0.8141, 0.9136], ["Ca", 0.4702, 0.6674, 0.6468], ["O", 0.0082, 0.4998, 0.6132], ["Ta", 0.6622, 0.516, 0.6315], ["Ca", 0.6037, 0.5278, 0.6962], ["O", 0.841, 0.7899, 0.788], ["O", 0.6234, 0.978, 0.8417], ["O", 0.7247, 0.238, 0.7246], ["O", 0.7717, 0.5024, 0.7777], ["Ca", 0.1595, 0.6932, 0.7553], ["O", 0.3343, 0.1866, 0.6173], ["Ca", 0.1314, 0.9716, 0.9333], ["O", 0.6652, 0.3308, 0.9601], ["O", 0.3429, 0.6839, 0.9623], ["Ta", 0.7197, 0.618, 0.7586], ["O", 0.292, 0.8004, 0.8384], ["O", 0.0834, 0.7765, 0.7922], ["O", 0.7443, 0.0187, 0.7895], ["Ca", 0.2453, 0.4597, 0.697], ["O", 0.6589, 0.4182, 0.663], ["Ca", 0.994, 0.6548, 0.9365], ["O", 0.0296, 0.9848, 0.612], ["Ta", 0.9183, 0.3322, 0.7245], ["O", 0.9885, 0.5246, 0.7246], ["Ta", 0.3116, 0.6798, 0.8141], ["Ta", 0.2794, 0.3058, 0.6358], ["Ca", 0.9247, 0.4867, 0.8081], ["O", 0.9695, 0.9935, 0.9604], ["O", 0.8408, 0.0136, 0.7156], ["O", 0.528, 0.0298, 0.6133], ["Ta", 0.1592, 0.6467, 0.6323], ["O", 0.799, 0.4833, 0.9131], ["O", 0.8405, 0.8345, 0.8447], ["Ca", 0.1676, 0.9529, 0.6419], ["O", 0.967, 0.273, 0.7549], ["O", 0.0168, 0.826, 0.8968], ["Ca", 0.6451, 0.0254, 0.699], ["O", 0.6696, 0.6573, 0.6557], ["O", 0.3352, 0.0777, 0.6775], ["O", 0.2723, 0.5817, 0.7387], ["O", 0.4824, 0.6366, 0.7046], ["O", 0.4956, 0.8784, 0.7294], ["Ca", 0.9019, 0.0435, 0.7595], ["Ca", 0.5131, 0.6733, 0.9384], ["O", 0.3886, 0.4249, 0.664], ["Ta", 0.3162, 0.291, 0.9405], ["O", 0.6763, 0.86, 0.9621], ["O", 0.7954, 0.6288, 0.9615], ["O", 0.366, 0.7929, 0.7831], ["O", 0.4929, 0.4782, 0.9607], ["O", 0.8465, 0.0387, 0.659], ["Ca", 0.8583, 0.3286, 0.9367], ["O", 0.8309, 0.155, 0.6109], ["Ca", 0.8117, 0.6625, 0.8787], ["O", 0.4884, 0.3303, 0.9204], ["Ca", 0.8459, 0.8527, 0.6372], ["O", 0.1784, 0.3522, 0.6117], ["O", 0.822, 0.6544, 0.6123], ["Ca", 0.9673, 0.299, 0.6436], ["O", 0.33, 0.6782, 0.6128], ["Ta", 0.9755, 0.0691, 0.6879], ["O", 0.3281, 0.9647, 0.9138], ["O", 0.1415, 0.533, 0.8034], ["Ca", 0.5282, 0.1959, 0.6461], ["Ca", 0.3016, 0.9556, 0.8055], ["O", 0.7187, 0.1, 0.9221], ["O", 0.1703, 0.8254, 0.9609], ["Ca", 0.5927, 0.2762, 0.7577], ["Ta", 0.3294, 0.8147, 0.9361], ["O", 0.8761, 0.1764, 0.9648], ["O", 0.3143, 0.1514, 0.9621], ["O", 0.1646, 0.8613, 0.7235], ["O", 0.1312, 0.1978, 0.659], ["Ta", 0.2555, 0.0477, 0.7126], ["O", 0.1228, 0.9577, 0.8341], ["O", 0.9912, 0.4959, 0.963], ["O", 0.1935, 0.1836, 0.9134], ["O", 0.1809, 0.6821, 0.9142], ["Ta", 0.9658, 0.7993, 0.8184], ["Ta", 0.668, 0.0166, 0.6345], ["O", 0.9986, 0.2841, 0.6941], ["O", 0.1026, 0.7278, 0.6595], ["O", 0.5535, 0.8861, 0.6611], ["O", 0.6676, 0.8555, 0.613], ["Ta", 0.8173, 0.0128, 0.9426], ["Ca", 0.1976, 0.8149, 0.8781], ["O", 0.2067, 0.3412, 0.9619], ["O", 0.5953, 0.7024, 0.7642], ["O", 0.4652, 0.9738, 0.9621]]}, "definitions": "The barrier for holes is the channel's valence edge less the insulator's, and that for electrons is the insulator's conduction edge less the channel's. By our own rule, the glass's valence edge passes over one filled level for every 20 anions, which in oxides usually puts it 0.2 to 0.7 eV under the highest, and with nitrogen can put it further. Its conduction edge passes over up to as many empty levels that are spread over fewer than ten atoms.", "run_times": ["r²SCAN and HSE06 on the channel's crystal (4 atoms): 11 s on 16 vCPUs (Intel Xeon).", "melt, quench and vibrations of the glass with PET-MAD, 6 runs (104 atoms): 1,670 to 2,508 s each on 4 vCPUs (AMD EPYC).", "r²SCAN relaxation of the glass in the DFT code, 6 runs (104 atoms): 257 to 1,081 s each on 16 vCPUs (AMD EPYC, Intel Xeon).", "levels of the glass in the DFT code, once with HSE06 and twice with dielectric-dependent PBE0, 6 runs (104 atoms): 251 to 654 s each on 16 vCPUs (AMD EPYC, Intel Xeon).", "melt and quench of the insulator on the channel with PET-MAD, 10 runs (281 atoms): 1,226 to 1,910 s each on 16 vCPUs (AMD EPYC, Intel Xeon).", "r²SCAN relaxation of the stack in the DFT code, 10 runs (371 atoms): 450 to 1,004 s each on 16 vCPUs (AMD EPYC, Intel Xeon)."]}